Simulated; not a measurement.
{"formula": "Nb2Ru4Zn3", "space_group": "P-3m1", "property": "electric field gradients and quadrupole couplings", "method": {"name": "r²SCAN", "program": "dft", "known_error": "In our tests on 74 crystals, 83 quadrupole couplings of various elements lay typically 10% from the measured ones, and within 25% four times in five, though small ones can be far off."}, "notes": ["The gradients are for atoms at rest. Vzz is the tensor's principal value of largest size. A coupling is the size of eQVzz/h, for the isotope's tabulated quadrupole moment Q (Stone, IAEA, INDC(NDS)-0833, 2021). A site's number counts its element's sites in the structure's order."], "caution": "Some of these results are doubtful; see the notes after them.", "values": {"sites": {"Nb": {"Vzz_1e21_V_per_m2": 3.48, "asymmetry": 0.0, "Vzz_axis": "along c (along its bonds to Ru and Zn)", "isotope": "93Nb", "quadrupole_coupling_size_MHz": 27.0, "highest_NQR_line_MHz": 4.49}, "Ru1": {"Vzz_1e21_V_per_m2": -0.19, "asymmetry": 0.0, "isotope": "101Ru", "quadrupole_coupling_size_MHz": 2.14, "highest_NQR_line_MHz": 0.643}, "Ru2": {"Vzz_1e21_V_per_m2": 2.2, "asymmetry": 0.0, "isotope": "101Ru", "quadrupole_coupling_size_MHz": 24.4, "highest_NQR_line_MHz": 7.32}, "Zn1": {"Vzz_1e21_V_per_m2": 0.02}, "Zn2": {"Vzz_1e21_V_per_m2": 1.41, "asymmetry": 0.0, "isotope": "67Zn", "quadrupole_coupling_size_MHz": 4.15, "highest_NQR_line_MHz": 1.25}}}, "structure": {"cell": {"a": 4.33, "c": 8.024}, "sites": [["Nb", "2d", "1/3", "2/3", 0.2168], ["Ru", "2c", 0, 0, 0.3422], ["Ru", "2d", "1/3", "2/3", 0.8915], ["Zn", "1a", 0, 0, 0], ["Zn", "2d", "1/3", "2/3", 0.559]], "relaxed_in": "r²SCAN", "starting_structure": "a calculated one from the Alexandria database"}, "ground_state": {"method": "r²SCAN", "program": "dft", "energy_above_hull_meV_per_atom": 27, "magnetic_order": "none"}, "notes_on_the_results": {"notes": ["By Löwdin's projections, Nb's d orbitals hold 4.31 electrons, and dxy + dx²−y² − (dxz + dyz)/2 − dz² is −0.07, with z along the axis of Vzz. These counts move charge from anions to cations, so they compare only between sites with like neighbours, and to about 0.03 electron. A positive imbalance makes Vzz more positive, but uneven p orbitals, which aren't counted, often outweigh it.", "At Ru1, Ru2, Zn1 and Zn2, a coarser mesh of k-points may change the gradient by up to a quarter, or by 0.04 × 10²¹ V/m² where it is small.", "At Zn1 the asymmetry comes out as 0.00, and 67Zn's coupling and highest NQR line as 0.044 and 0.013 MHz. Only Vzz is given as a value, and it shows only that the gradient is near zero, since in a metal so small a one may be mostly the k-mesh's noise."]}, "run_times": {"this_property": ["r²SCAN single point with electric field gradients, 2 runs (9 atoms): 12 s (1,800 k-points) and 20 s (3,630 k-points) on 16 vCPUs (AMD EPYC).", "r²SCAN single point (9 atoms, 882 k-points): 31 s on 4 vCPUs (AMD EPYC).", "Together these used 11 vCPU-minutes."]}}